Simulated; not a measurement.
{"formula": "KIn2Sn2Br7", "space_group": "Imm2", "property": "Bader charges", "method": {"name": "r²SCAN+rVV10, with Bader's analysis of the density", "program": "our DFT code", "known_error": "In our tests on over 100 crystals, our DFT code's and VASP's mean charges of an element differed by 0.01 e in the median, and by about 0.3 e at most, in perchlorates, where our DFT code's match a calculation with all the electrons."}, "notes": ["A Bader charge is not an oxidation state: in a salt it's usually smaller, and in an alloy it also counts how the atoms share the space.", "Our own script averages the atoms' charges, and gives any maximum of the density on a bond between two like atoms of a non-metal or metalloid to those atoms.", "The values leave out spin–orbit coupling.", "The remaining notes are on the crystal's structure and ground state.", "The gap of a halide in r²SCAN+rVV10 is typically 25 to 35% too narrow, by our tests.", "With spin–orbit coupling a gap in r²SCAN+rVV10 is usually too narrow, so it needn't be nearer the real one than the gap without."], "structure": {"cell": {"a": 5.749, "b": 23.985, "c": 6.373}, "sites": [["K", "2a", 0, 0, 0], ["In", "4d", 0, 0.2917, 0.519], ["Sn", "4d", 0, 0.3849, 0.9097], ["Br", "2b", 0, 0.5, 0.7986], ["Br", "4d", 0, 0.1134, 0.3624], ["Br", "4d", 0, 0.2635, 0.0645], ["Br", "4d", 0, 0.415, 0.3182]], "relaxed_in": "r²SCAN+rVV10", "starting_structure": "a calculated one from the Alexandria database"}, "values": {"mean_charges_e": {"K": 0.89, "In": 0.73, "Sn": 1.13, "Br": -0.66}, "mean_basin_volumes_Å3": {"K": 24.2, "In": 30.9, "Sn": 23.3, "Br": 40.3}}, "ground_state": {"method": "r²SCAN+rVV10", "program": "our DFT code", "energy_above_hull_meV_per_atom": 89, "magnetic_order": "none"}, "notes_on_the_results": {"notes": ["The basins leave out 6% of the cell, where the density is under 0.001 electrons per bohr³."]}, "run_times": {"this_property": ["Our DFT code, r²SCAN+rVV10 single point with Bader charges (12 atoms, 100 k-points): 78 s on 4 vCPUs (Intel Xeon)."]}}